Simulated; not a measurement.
{"formula": "Mg2Ga2S5", "space_group": "P-3m1", "property": "Seebeck coefficient against doping and temperature", "of": {"carriers": "electrons"}, "method": {"name": "Boltzmann equation at a constant relaxation time, on r²SCAN's bands with spin–orbit coupling and without rVV10", "program": "The DFT code and BoltzTraP2 26.3.1", "known_error": "In our only tests with gaps over 1 eV in r²SCAN, on three oxides and TiCoSb, whose gaps reach 2.2 eV, it fell short of all 14 measured coefficients, typically by a third."}, "notes": ["BoltzTraP2 interpolated the bands from 60 k-points that symmetry leaves distinct, and misses further points near the edges by about 4 meV.", "Each mass is that of one parabolic band with as many electrons and the same conductivity or Seebeck coefficient.", "The values without an axis are for grains of all orientations side by side.", "While one sign of carrier conducts, the coefficient depends on how the relaxation time changes with energy, and not on its length. The second set of values has scattering in proportion to the density of states, which in doped crystals missed measurements by more, nearly always falling short, and sometimes had the wrong sign.", "Doping only moves the Fermi level in the static crystal's bands, which is crude at 10²¹ per cm³. Phonon drag and polarons are left out, and whether the crystal can be so doped or so heated isn't calculated.", "The remaining notes are on the crystal's structure and ground state.", "The gap in r²SCAN+rVV10 is typically 20 to 30% too narrow, by our tests."], "caution": "Some of these results are doubtful; see the notes after them.", "values": {"net_doping_per_cm3": [1e+18, 1e+19, 1e+20, 1e+21], "seebeck_coefficient_microvolt_per_K": {"300 K": [-322, -144, -40, null], "600 K": [-419, -229, -96, null], "900 K": [-494, -303, -160, null]}, "seebeck_coefficient_with_scattering_by_density_of_states_microvolt_per_K": {"300 K": [-268, -99, -23, null], "600 K": [-357, -170, -33, null], "900 K": [-412, -220, -57, null]}, "seebeck_coefficient_by_axis_microvolt_per_K": {"a": {"300 K": [-324, -147, -43, null], "600 K": [-424, -235, -100, null], "900 K": [-502, -310, -165, null]}, "c": {"300 K": [-312, -131, -5, null], "600 K": [-388, -195, -46, null], "900 K": [-441, -246, -94, null]}}, "conductivity_over_relaxation_time_1e18_per_ohm_m_s": {"300 K": [0.11, 1.1, 8.4, null], "600 K": [0.1, 0.98, 8.2, null], "900 K": [0.091, 0.89, 7.7, null]}, "conductivity_over_relaxation_time_by_axis_1e18_per_ohm_m_s": {"a": {"300 K": [0.14, 1.3, 12, null], "600 K": [0.13, 1.3, 11, null], "900 K": [0.12, 1.2, 11, null]}, "c": {"300 K": [0.057, 0.53, 2.1, null], "600 K": [0.045, 0.42, 2.0, null], "900 K": [0.034, 0.31, 1.8, null]}}, "fermi_level_above_the_conduction_band_bottom_eV": {"300 K": [-0.03, 0.05, 0.25, null], "600 K": [-0.12, 0.01, 0.23, null], "900 K": [-0.24, -0.05, 0.2, null]}, "conductivity_mass_in_electron_masses": {"300 K": [0.26, 0.26, 0.33, null], "600 K": [0.28, 0.29, 0.35, null], "900 K": [0.31, 0.32, 0.37, null]}, "seebeck_mass_in_electron_masses": {"300 K": [0.26, 0.27, 0.29, null], "600 K": [0.28, 0.29, 0.37, null], "900 K": [0.34, 0.35, 0.48, null]}, "highest_power_factor_over_relaxation_time_1e10_W_per_m_K2_s": {"300 K": 9.3, "600 K": 29, "900 K": 54}, "doping_at_that_power_factor_per_cm3": {"300 K": 6e+20, "600 K": 7e+20, "900 K": 8e+20}, "seebeck_coefficient_at_that_power_factor_microvolt_per_K": {"300 K": -49, "600 K": -84, "900 K": -110}, "with_a_coefficient_of_at_least_100_microvolt_per_K": {"highest_power_factor_over_relaxation_time_1e10_W_per_m_K2_s": {"300 K": 2.2, "600 K": 7.1}, "doping_at_that_power_factor_per_cm3": {"300 K": 1e+19, "600 K": 8e+19}, "seebeck_coefficient_at_that_power_factor_microvolt_per_K": {"300 K": -127, "600 K": -101}}, "gap_of_these_bands_eV": 1.8}, "structure": {"cell": {"a": 3.691, "c": 15.213}, "sites": [["Mg", "2d", "1/3", "2/3", 0.0993], ["Ga", "2d", "1/3", "2/3", 0.6693], ["S", "1a", 0, 0, 0], ["S", "2d", "1/3", "2/3", 0.3957], ["S", "2d", "1/3", "2/3", 0.8126]], "relaxed_in": "r²SCAN+rVV10", "starting_structure": "a calculated one from the Materials Project"}, "ground_state": {"method": "r²SCAN+rVV10", "program": "dft", "energy_above_hull_meV_per_atom": 8, "magnetic_order": "none"}, "notes_on_the_results": {"notes": ["The bands have a gap of 1.80 eV, against a gap of 1.83 eV without spin–orbit coupling.", "Within 0.3 eV of their bottom, the conduction bands have minima at Γ (one valley).", "A null Seebeck coefficient at one doping is where the Fermi level would lie over 0.5 eV beyond the gap, which wasn't calculated.", "The highest power factor is sought among the dopings of 10¹⁷ to 10²¹ per cm³ that give the coefficient the carriers' own sign, and leave the Fermi level within 0.5 eV of the gap. At 300, 600 and 900 K it is still rising at one of those limits. At 300 and 600 K its coefficient is under 100 μV/K in size, so the carriers' own conduction of heat would leave a poor thermoelectric."]}, "run_times": {"this_property": ["r²SCAN single point, 2 runs (9 atoms): 5 s (72 k-points) and 9 s (300 k-points) on 4 vCPUs (AMD EPYC).", "r²SCAN single point with band energies, 2 runs (9 atoms, 72 k-points): 6 s (bands at 4 k-points) and 10 s (bands at 73 k-points) on 4 vCPUs (AMD EPYC).", "r²SCAN+SOC single point with band energies, 2 runs (9 atoms, 72 k-points): 7 s (bands at 36 k-points) and 18 s (bands at 47 k-points) on 16 vCPUs.", "r²SCAN+SOC single point with band energies (9 atoms, 72 k-points, bands at 9 k-points): 14 s on 4 vCPUs (Intel Xeon).", "BoltzTraP2, band interpolation and Boltzmann transport (9 atoms, 9 bands, 60 irreducible k-points): 5 s on 4 vCPUs (AMD EPYC).", "BoltzTraP2, band interpolation and search for valleys (9 atoms, 9 bands, 60 irreducible k-points): 3 s on 4 vCPUs (AMD EPYC).", "Together these used 10 vCPU-minutes."]}}